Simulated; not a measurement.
{"formula": "BaGaSb", "space_group": "P3m1", "property": "dielectric response", "method": {"name": "r²SCAN perturbation theory for the field, and r²SCAN+rVV10 finite displacements for the vibrations, at 0 K", "program": "dft", "known_error": "In our tests against measurements, in r²SCAN, electronic permittivities of main-group and closed-shell compounds were typically 4% too high (65 crystals), and static ones from 20 to 40 were 16% off (20, mostly measured at room temperature)."}, "notes": ["The indices and the reflectance, at normal incidence, hold well below the gap and above the vibrations, and the polarisability is by Clausius and Mossotti's relation. A single permittivity is a mean over directions, and the single index and the reflectance follow from the mean electronic permittivity. The principal indices are listed lowest first, and the birefringence is their spread.", "Tensors have x along a and y in the plane of a and b, and a Born tensor is that of the atom at its site's listed position, with a row for each direction of the field.", "The listed frequencies are harmonic, at Γ and transverse, with each degenerate set given once. Stability away from Γ wasn't calculated.", "The static permittivity is for a cell that keeps its shape, so it leaves out any part from a piezoelectric strain.", "The values leave out spin–orbit coupling."], "caution": "Some of these results are doubtful; see the notes after them.", "values": {"static_permittivity": 26.2, "electronic_permittivity": 20.2, "ionic_permittivity": 5.95, "refractive_index": 4.5, "principal_refractive_indices": [3.739, 4.833, 4.833], "birefringence": 1.094, "reflectance_below_the_gap": 0.405, "electronic_polarisability_Å3_per_formula_unit": 19.7, "static_permittivity_tensor": [[29.8, 0, 0], [0, 29.8, 0], [0, 0, 18.9]], "electronic_permittivity_tensor": [[23.4, 0, 0], [0, 23.4, 0], [0, 0, 14.0]], "born_charges_e": [{"site": "Ba", "mean": 2.29, "tensor": [[1.94, 0, 0], [0, 1.94, 0], [0, 0, 2.98]]}, {"site": "Ga", "mean": 0.95, "tensor": [[1.84, 0, 0], [0, 1.84, 0], [0, 0, -0.81]]}, {"site": "Sb", "mean": -3.24, "tensor": [[-3.78, 0, 0], [0, -3.78, 0], [0, 0, -2.17]]}], "infrared_active_frequencies_cm-1": [99, 108, 155, 166], "permittivity_that_each_adds": [2.94, 1.63, 0.01, 1.37], "other_optical_frequencies_cm-1": [], "highest_polar_longitudinal_frequency_cm-1": 174}, "structure": {"cell": {"a": 4.557, "c": 5.302}, "sites": [["Ba", "1a", 0, 0, 0], ["Ga", "1b", "1/3", "2/3", 0.3628], ["Sb", "1c", "2/3", "1/3", 0.5585]], "relaxed_in": "r²SCAN+rVV10", "starting_structure": "a calculated one from the Alexandria database"}, "ground_state": {"method": "r²SCAN+rVV10", "program": "dft", "energy_above_hull_meV_per_atom": 60, "magnetic_order": "none"}, "notes_on_the_results": {"notes": ["The least direct gap is only 0.75 eV in r²SCAN+rVV10, whose gaps are usually too narrow, so the electronic permittivity and the figures that grow with it may be too large. In our tests r²SCAN's ε∞ was 7% above measurement in GaAs, but 29% in Cu₂O, whose band edge has d states.", "Of the 5.95 that the ions add to the mean permittivity, 2.94 comes from the vibration at 99 cm⁻¹ (kinetic energy 56% Ba and 39% Sb), 1.63 from that at 108 cm⁻¹ (55% Ba and 42% Sb) and 1.37 from that at 166 cm⁻¹ (74% Ga and 24% Sb). The polar vibrations' mean frequency, weighted by what each adds and taken over inverse squares, is 110 cm⁻¹.", "The lowest optical vibration's kinetic energy is 56% Ba and 39% Sb, and the highest one's 74% Ga and 24% Sb.", "With so narrow a gap the electronic permittivity can be far off.", "The remaining notes are on the crystal's structure and ground state.", "In r²SCAN+rVV10, a gap as narrow as this crystal's is often half the real one, or less."]}, "run_times": {"this_property": ["r²SCAN+rVV10 finite-difference Γ-point phonons with their ground state (3 atoms, 448 k-points): 15 s on 16 vCPUs (AMD EPYC).", "r²SCAN DFPT permittivity and Born charges with their ground state (3 atoms, 448 k-points, further k-points of its own for the field's response): 67 s on 4 vCPUs (AMD EPYC).", "Together these used 8.5 vCPU-minutes."]}}